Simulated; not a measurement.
{"formula": "NiCr2Se4", "space_group": "C2/m", "property": "surface energy and band edges", "of": {"face": "(4 0 -1)", "termination": "Se, with Cr at 0.66 Å, Se at 1.35 Å and Ni at 1.45 Å beneath it as cut"}, "method": {"name": "r²SCAN on a slab, with HSE06 for the band edges that are marked so", "program": "dft", "known_error": "Magnets with a gap are untested, and on ten faces of other crystals ionisation energies were on average 0.8 eV too low in r²SCAN and 0.4 eV off in HSE06, and up to 1.7 and 1.1 too low."}, "notes": ["The slab was started in the crystal's magnetic order, and no other was tried at the face.", "The band edges given are the crystal's own.", "The surface stress is rough: in our test on one face of a metal, it went from 0.8 to 1.9 N/m with the mesh and the thickness.", "The moments are sizes, for each element's outermost atoms, however deep those lie. Each is within a sphere whose radius is about 0.4 of its atom's shortest bond, so a change in that bond at the face changes the value by that alone.", "The cut breaks 9.9 Ni–Se (2.57 Å) and 5.0 Cr–Se (2.50 Å) bonds per nm², for the two new faces together.", "The slab's atoms weren't shaken in DFT, so any distortion that orders the orbitals at the face may have been missed. In our tests with a U on six faces whose ions have a choice of orbitals, shaking lowered two surface energies, by 12 and 23%.", "The slab is bare and stoichiometric. A learned potential (PET-OMat) chose its cut and starting positions, from which r²SCAN relaxed it, with its middle held. A reconstruction may have been missed.", "The remaining notes are on the crystal's structure and ground state.", "r²SCAN's large moments can open a gap in a chalcogenide or pnictide of Fe, Co or Ni that is really a metal, as FeSe is, though a real gap may also be over twice as wide.", "r²SCAN can choose the wrong magnetic order, or give one to a crystal that really has none."], "caution": "Some of these results are doubtful; see the notes after them.", "values": {"surface_energy_J_per_m2": 0.66, "ionisation_energy_eV": 5.68, "electron_affinity_eV": 5.44, "ionisation_energy_hse06_eV": 6.05, "electron_affinity_hse06_eV": 5.06, "work_function_eV": 5.64, "gap_at_face_eV": 0.0, "tensile_surface_stress_averaged_over_directions_N_per_m": 1.3, "outer_atoms_move_out_from_slab_middle_A": {"Se": -0.09}, "moment_within_spheres_of_topmost_atoms_μB": {"Cr": 2.84, "Ni": 1.14}, "their_moment_within_spheres_in_the_crystal_μB": {"Cr": 2.81, "Ni": 1.27}}, "structure": {"cell": {"a": 13.06, "b": 3.639, "c": 6.237, "beta": 117.44}, "sites": [["Ni", "2a", 0, 0, 0], ["Cr", "4i", 0.2597, 0, 0.2793], ["Se", "4i", 0.1196, 0, 0.4489], ["Se", "4i", 0.3672, 0, 0.0248]], "relaxed_in": "r²SCAN", "starting_structure": "a calculated one from the Materials Project", "slab": {"atoms": 42, "thickness_A": 19.5, "surface_cell": {"a": 3.64, "b": 11.25, "gamma": 99.3}}}, "ground_state": {"method": "r²SCAN", "program": "dft", "energy_above_hull_meV_per_atom": 4, "magnetic_order": "antiferromagnetic"}, "notes_on_the_results": {"notes": ["The slab has no gap. That may be because its faces have states of their own, but also because its d or f electrons have filled other orbitals than in the crystal, so all its values are doubtful.", "HSE06 was run on a mesh that is coarse for a slab with no gap, so its band edges are less sure.", "Another cut of this face gives 0.66 J/m²."]}, "run_times": {"this_property": ["The learned potential PET-OMat, first guess at the structure, which DFT may not use (14 atoms): 10 s on 4 vCPUs (AMD EPYC).", "The learned potential PET-OMat, screening and relaxations of candidate slabs, 3 runs (at most 96 atoms): from 97 s (1 face) to 4.2 min (15 faces) on 16 vCPUs (AMD EPYC), summing to 8.4 min.", "r²SCAN relaxation in a fixed cell, 11 runs (spin-polarised, cell with vacuum): from 34 s (28 atoms, 14 k-points, 5 steps) to 37 min (84 atoms, 15 k-points, 18 steps) on 16 vCPUs (AMD EPYC), summing to 87 min.", "r²SCAN single point, 16 runs (spin-polarised): from 16 s (28 atoms, 10 k-points, cell with vacuum) to 13 min (84 atoms, 40 k-points, cell with vacuum) on 16 vCPUs (AMD EPYC), summing to 48 min.", "r²SCAN single point with band energies, 2 runs (spin-polarised): 10 s (14 atoms, 100 k-points, bands at 1 k-point) and 2.0 min (42 atoms, 24 k-points, bands at 21 k-points, cell with vacuum) on 16 vCPUs (AMD EPYC).", "r²SCAN single point with band energies (14 atoms, 36 k-points, bands at 1 k-point, spin-polarised): 16 s on 4 vCPUs (AMD EPYC).", "HSE06 single point with band energies, 2 runs (14 atoms, 36 k-points, bands at 4 k-points, spin-polarised): 53 to 60 s each on 16 vCPUs (AMD EPYC).", "PBEsol+U single point, 6 runs (14 atoms, 15 k-points, spin-polarised): 10 to 36 s each on 4 vCPUs (Intel Xeon), summing to 2.6 min.", "PBEsol+U search for the lowest filling of the orbitals (14 atoms, 15 k-points, spin-polarised, light settings): 1.7 min on 4 vCPUs (Intel Xeon).", "HSE06 single point with band energies (14 atoms, 36 k-points, bands at 5 k-points, spin-polarised): 78 s on 16 vCPUs (Intel Xeon).", "HSE06 single point, 2 runs (28 atoms, spin-polarised, cell with vacuum): 3.9 min (10 k-points) and 6.1 min (12 k-points) on 16 vCPUs (AMD EPYC).", "HSE06 single point (56 atoms, 6 k-points, spin-polarised, cell with vacuum): 11 min on 32 vCPUs (AMD EPYC).", "HSE06 single point, with its SCF unconverged (56 atoms, 6 k-points, spin-polarised, cell with vacuum): 28 min on 32 vCPUs (AMD EPYC).", "HSE06 single point, unfinished (56 atoms, 6 k-points, spin-polarised, cell with vacuum): 5.0 h on 32 vCPUs (AMD EPYC).", "Together these used 224 vCPU-hours.", "These runs were for 4 cuts of its faces together."]}}